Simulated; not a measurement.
{"formula": "CuIn2PS2", "space_group": "I-4m2", "property": "point defect", "of": {"defect": "S on P's site"}, "method": {"name": "HSE06 supercell at one k-point, with the atoms held where r²SCAN left them after a search in PBEsol, and corrected for its size", "program": "VASP 6.6.1, with our DFT code for the band gap and the permittivities, and pydefect 0.10.1 for the correction", "known_error": "This sort of defect wasn't checked systematically, but donors' levels deeper than 0.1 eV were 0.3 eV from measured ones on average, and anion vacancies' 0.5 eV."}, "notes": ["A shallow level's depth isn't the hybrid's own, since the model takes its mass and permittivity from the study in r²SCAN.", "The remaining notes are on the crystal's structure and ground state.", "r²SCAN puts Cu's and Ag's filled d levels too high, so such a compound's gap is typically 0.6 to 1.1 eV too narrow, and can close."], "caution": "Some of these results are doubtful; see the notes after them.", "values": {"host_band_gap_eV": 0.98, "stable_charges": [1, 0], "transition_levels": [{"charges": "+1/0", "above_valence_band_eV": 0.97, "below_conduction_band_eV": 0.01, "kind": "shallow donor"}]}, "structure": {"cell": {"a": 4.039, "c": 16.707}, "sites": [["Cu", "2a", 0, 0, 0], ["In", "4e", 0, 0, 0.3409], ["P", "2c", 0, 0.5, 0.25], ["S", "4f", 0, 0.5, 0.5699]], "relaxed_in": "r²SCAN", "starting_structure": "a calculated one, made by putting other elements into a structure from the Materials Project or the Crystallography Open Database and relaxing it with the learned potential PET-OMat"}, "ground_state": {"method": "r²SCAN", "program": "our DFT code", "energy_above_hull_meV_per_atom": 16, "magnetic_order": "none"}, "notes_on_the_results": {"notes": ["Charges from +1 to −1 were calculated, in a supercell of 54 atoms whose images lie 12.0 Å apart. There, at one mean-value k-point, away from Γ, VASP relaxed eleven defect structures with PBEsol, and then, with r²SCAN, the best at each charge that the defect held. A relaxation stops, often at its first step in the second functional, once it is predicted to gain under 4 meV more in the first or 8 meV in the second, and that gain is counted. One that runs out of steps may have up to 50 meV left. The size correction (after Kumagai and Oba) uses a static permittivity of 11.1 to 11.8 by axis, from our DFT code's perturbation theory with r²SCAN. That functional gives this crystal a direct gap of only 0.22 eV, so the permittivity is a rough one, from a coarse k-mesh that avoids the points of high symmetry.", "VASP then ran HSE06 on two of the defect's structures and on the perfect cell, with the atoms held. Those are the states that were stable in r²SCAN or might become so, and the hybrid hasn't tested any other charge. The valence-band top is the perfect cell's highest level, moved by r²SCAN's step from its k-point to the true top, and the gap of 1.0 eV is HSE06's by our DFT code.", "As the Fermi level rises through the gap, the defect's charge goes from +1 to 0. (+1/0) is shallow: no deeper state of its electron was found, and a hydrogen-like model with a calculated band mass of 0.11 free-electron masses binds it by roughly 0.011 eV. No negative state was found to be stable in the gap.", "Counting from the valence-band top, the study from r²SCAN's energies, in the same gap, has (+1/0) shallow, about 0.011 eV from the conduction-band bottom by a hydrogen-like model.", "At a charge of +1, it has 4 In at 2.59 to 2.62 Å, where P had 4 In at 2.53 Å.", "At a charge of −1 the extra electrons spread widely from each of the search's usual starting structures that settled in PBEsol, whose conduction band lies too low. So four distorted starting structures were relaxed again at a k-point where that band lies 0.77 eV higher. The lowest structure that kept those electrons localised was relaxed in r²SCAN at the usual k-point, and kept them there too.", "With so narrow a gap in r²SCAN the bands are far from parabolic, so the band mass is rough, and so is a shallow level's depth. Only the nearest neighbours are listed, so longer bonds may be left out."]}, "run_times": {"this_property": ["Our DFT code, r²SCAN single point (6 atoms, 64 k-points): 7 s on 4 vCPUs (AMD EPYC).", "Our DFT code, HSE06 single point with band energies, 2 runs (6 atoms, 147 k-points): 39 s (bands at 1 k-point) and 53 s (bands at 3 k-points) on 16 vCPUs (AMD EPYC).", "Our DFT code, HSE06 single point (6 atoms, 147 k-points): 48 s on 16 vCPUs (Intel Xeon).", "Our DFT code, r²SCAN single point with band energies (6 atoms, 147 k-points, bands at 4 k-points): 7 s on 4 vCPUs (AMD EPYC).", "Our DFT code, r²SCAN DFPT permittivity and Born charges with their ground state (6 atoms, 64 k-points): 2.6 min on 4 vCPUs (AMD EPYC).", "Our DFT code, r²SCAN DFPT Γ-point phonons with their ground state (6 atoms, 64 k-points): 11 min on 4 vCPUs (AMD EPYC).", "pydefect, finite-size charge corrections, 12 runs: 2 to 3 s each on 4 vCPUs, summing to 25 s.", "Its runs, timed or not, include those on the perfect crystal, and the semilocal search for the defect's structures."]}}